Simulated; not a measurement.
{"formula": "SrIn2Sn", "space_group": "P4/mmm", "property": "relaxed structure and formation energy", "method": {"name": "r²SCAN", "program": "dft", "known_error": "On alloys and other crystals with few anions or none in our tests, it missed measured formation enthalpies by 0.05 eV per atom and volumes by 1.5% on average. Its competing phases and elements may have used any of our builds. Put on one zero, their energies agreed within 0.13 meV per atom in nine of ten, but about one magnetic run in fifty ended in another state."}, "notes": ["A learned potential took the relaxation's first steps, and DFT finished it. No distortion of lower symmetry was looked for, except any that an order of spins or orbitals brings, so the crystal may be unstable against one.", "The values with spin–orbit coupling rest on a further run, with no atom moved. All the others leave it out.", "The hull is built from a list of measured and predicted phases of these elements, in the same method. Most of those were relaxed by a learned potential and then loosely by DFT, which in a few left the potential's cell as it was.", "The states at the Fermi level are averaged over about 0.1 eV.", "The formation energy is relative to fcc Sr (ferromagnetic in r²SCAN, unlike the real metal; the moments lower that metal by about 8 meV per Sr atom), tetragonal In and grey Sn.", "Our list of phases has no other structure of this formula, so none was compared.", "r²SCAN puts grey tin, the reference for Sn, about 0.1 eV per atom too far below white tin, the metal (against the real difference in Mehl et al., arXiv:2010.07168). So a metal's formation energy can be about 0.1 eV too high for each Sn atom, as our fit to measured intermetallics also finds, with a wide scatter. That changes its energy above the hull only where elemental Sn is a competing phase."], "structure": {"cell": {"a": 4.781, "c": 4.944}, "sites": [["Sr", "1a", 0, 0, 0], ["In", "2e", 0, 0.5, 0.5], ["Sn", "1c", 0.5, 0.5, 0]], "relaxed_in": "r²SCAN", "before_relaxation": {"source": "a calculated one from the Alexandria database", "space_group": "P4/mmm", "cell": {"a": 4.807, "c": 4.959}, "sites": [["Sr", "1a", 0, 0, 0], ["In", "2e", 0, 0.5, 0.5], ["Sn", "1c", 0.5, 0.5, 0]]}}, "values": {"formation_energy_eV_per_atom": -0.395, "energy_above_hull_meV_per_atom": 91, "cohesive_energy_eV_per_atom": 2.86, "band_gap_eV": 0.0, "states_at_fermi_level_per_eV_per_atom": 0.52, "unenhanced_sommerfeld_coefficient_mJ_per_K2_per_mol_of_atoms": 1.21, "density_g_per_cm3": 6.41, "volume_Å3_per_atom": 28.25, "magnetic_order": "none", "formation_energy_with_spin_orbit_eV_per_atom": -0.397, "band_gap_with_spin_orbit_eV": 0.0, "states_at_fermi_level_with_spin_orbit_per_eV_per_atom": 0.52, "dimensions_of_bonding": 3, "is_polar": false, "nearest_neighbours_Å": {"In–In": 3.38, "Sr–Sn": 3.38}, "neighbours": {"Sr": "4 Sn at 3.38 Å and 8 In at 3.44 Å [cuboctahedron]", "In": "4 In at 3.38 Å, 4 Sr at 3.44 Å and 4 Sn at 3.44 Å [cuboctahedron]", "Sn": "4 Sr at 3.38 Å and 8 In at 3.44 Å [cuboctahedron]"}, "lowest_mixture_of_other_formulas": [{"formula": "SrInSn", "space_group": "P6_3/mmc", "share_of_atoms": 0.5, "formation_energy_eV_per_atom": -0.633, "structure_is_by_analogy": true}, {"formula": "SrIn4", "space_group": "I4/mmm", "share_of_atoms": 0.417, "formation_energy_eV_per_atom": -0.407, "structure_is_from": "the Materials Project"}, {"formula": "Sn", "share_of_atoms": 0.083}], "energy_above_that_mixture_meV_per_atom": 91}, "notes_on_the_results": {"notes": ["The relaxed crystal is itself among the listed phases, one from Alexandria.", "No lower state came from starting with parallel or opposed spins."]}, "run_times": {"relaxation_and_ground_state": ["The learned potential PET-MAD, first guess at the structure, which DFT may not use (4 atoms): 16 s on 4 vCPUs (AMD EPYC).", "r²SCAN single point, 8 runs: from 6 s (4 atoms, 288 k-points, light settings) to 28 s (8 atoms, 144 k-points, spin-polarised, light settings) on 4 vCPUs (Intel Xeon), summing to 1.8 min.", "r²SCAN relaxation (4 atoms, 320 k-points, 4 steps): 12 s on 4 vCPUs (Intel Xeon).", "r²SCAN relaxation (4 atoms, 1,764 k-points, 5 steps): 11 s on 16 vCPUs (Intel Xeon).", "r²SCAN single point with band energies (4 atoms, 392 k-points, bands at 193 k-points): 14 s on 4 vCPUs (Intel Xeon).", "r²SCAN single point with density of states (4 atoms, 1,296 k-points): 18 s on 4 vCPUs (Intel Xeon).", "r²SCAN+SOC single point with density of states (4 atoms, 1,296 k-points): 20 s on 16 vCPUs (Intel Xeon).", "Together these used 20 vCPU-minutes."]}}